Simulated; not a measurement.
{"formula": "Sr3In2P4", "space_group": "Pnnm", "property": "point defect", "of": {"defect": "Mg on In's site"}, "method": {"name": "HSE06 supercell at one k-point, with the atoms held where r²SCAN+rVV10 left them after a search in PBEsol, and corrected for its size", "program": "VASP 6.6.1, with our DFT code for the band gap and the permittivities, and pydefect 0.10.1 for the correction", "known_error": "Only two deep acceptors' levels were checked, which were 0.06 and 0.13 eV deeper than measured; it binds localised holes less deeply than our study in r²SCAN, by up to 2 eV in the widest gaps."}, "notes": ["Charges from +1 to −1 were calculated, in a supercell of 72 atoms whose images lie 11.0 Å apart. There, at one mean-value k-point, away from Γ, VASP relaxed eight defect structures with PBEsol, and then, with r²SCAN+rVV10, the best at each charge that the defect held. A relaxation stops, often at its first step in the second functional, once it is predicted to gain under 4 meV more in the first or 8 meV in the second, and that gain is counted. One that runs out of steps may have up to 50 meV left. The size correction (after Kumagai and Oba) uses a static permittivity of 14.8 to 17.5 by axis.", "Only the nearest neighbours are listed, so longer bonds may be left out.", "A shallow level's depth isn't the hybrid's own, since the model takes its mass and permittivity from the study in r²SCAN."], "caution": "Some of these results are doubtful; see the notes after them.", "values": {"host_band_gap_eV": 1.33, "stable_charges": [0, -1], "further_charges_may_be_stable": true, "transition_levels": [{"charges": "0/-1", "above_valence_band_eV": 0.02, "below_conduction_band_eV": 1.31, "kind": "shallow acceptor"}]}, "structure": {"cell": {"a": 6.849, "b": 16.289, "c": 4.297}, "sites": [["Sr", "2a", 0, 0, 0], ["Sr", "4g", 0.2883, 0.1985, 0], ["In", "4g", 0.1341, 0.4146, 0], ["P", "4g", 0.2388, 0.5676, 0], ["P", "4g", 0.2453, 0.8339, 0]], "relaxed_in": "r²SCAN+rVV10", "starting_structure": "a calculated one from the Materials Project"}, "ground_state": {"method": "r²SCAN+rVV10", "program": "our DFT code", "energy_above_hull_meV_per_atom": 0, "magnetic_order": "none"}, "notes_on_the_results": {"notes": ["VASP then ran HSE06 on three of the defect's structures and on the perfect cell, with the atoms held. Those are the states that were stable in r²SCAN or might become so, and the hybrid hasn't tested any other charge. The valence-band top is the perfect cell's highest level, moved by r²SCAN's step from its k-point to the true top, and the gap of 1.3 eV is HSE06's by our DFT code.", "As the Fermi level rises through the gap, the defect's charge goes from 0 to −1. (0/−1) is shallow: no deeper state of its hole was found, and a hydrogen-like model with a calculated band mass of 0.38 free-electron masses binds it by roughly 0.021 eV. No positive state was found to be stable in the gap (but no starting structure put a second hole into the first one's distortion).", "Counting from the valence-band top, the study from r²SCAN+rVV10's energies, in the same gap, has (0/−1) at 0.10 eV. That study's energy at a charge of 0 isn't plain r²SCAN's, whose self-interaction tends to spread a carrier. The trapped hole's energy is taken from its orbital, as calculated in the same structure without that carrier.", "At a charge of −1, it has 4 P at 2.55 to 2.66 Å, where In had 4 P at 2.57 to 2.65 Å.", "These further numbers aren't settled. Another state at a charge of 0 isn't counted, since a carrier has a wide orbital, which in so small a cell gains too much by exchange with itself. If it is counted, then by HSE06's own states, at 0 and −1, (0/−1) lies 0.02 eV above the valence-band top. The energy of so spread a hole depends on the cell. At its one k-point, the perfect crystal's highest filled level lies 0.26 eV below the valence-band top, and the hole gains up to 0.07 eV by exchange with itself.", "The remaining notes are on the crystal's structure and ground state.", "Learned potentials relaxed some other structures of this formula and put them higher, and DFT didn't calculate them, so one may still be lower.", "At its size, the gap in r²SCAN+rVV10 is typically 20 to 40% too narrow, by our tests, and can be under half the real one."]}, "run_times": {"this_property": ["Our DFT code, r²SCAN single point, 2 runs (18 atoms): 14 s (24 k-points) and 25 s (84 k-points) on 4 vCPUs (AMD EPYC).", "Our DFT code, r²SCAN single point with band energies (18 atoms, 24 k-points, bands at 44 k-points): 10 s on 16 vCPUs (AMD EPYC).", "Our DFT code, r²SCAN single point with band energies (18 atoms, 24 k-points, bands at 4 k-points): 10 s on 4 vCPUs (AMD EPYC).", "Our DFT code, HSE06 single point (18 atoms, 30 k-points): 86 s on 32 vCPUs (AMD EPYC).", "Our DFT code, r²SCAN single point with band energies (18 atoms, 64 k-points, bands at 4 k-points): 21 s on 4 vCPUs (AMD EPYC).", "Our DFT code, r²SCAN DFPT Γ-point phonons, permittivity and Born charges with their ground state (18 atoms, 48 k-points, 234-point k-mesh for the density and further k-points of its own for the field's response): 3.0 min on 16 vCPUs (AMD EPYC).", "pydefect, finite-size charge corrections, 13 runs: 2 to 3 s each on 4 vCPUs (AMD EPYC), summing to 33 s.", "Its runs, timed or not, include those on the perfect crystal, and the semilocal search for the defect's structures."]}}